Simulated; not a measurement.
{"formula": "InSb3Se6", "space_group": "P2_1/m", "property": "Mössbauer parameters", "of": {"nucleus": "121Sb"}, "method": {"name": "r²SCAN+rVV10", "program": "dft", "known_error": "In our tests its isomer shifts missed 16 measured ones by 0.5 mm/s on average, and its quadrupole couplings missed 83 measured ones of various elements, three of them Sb's, by 10% in the median."}, "notes": ["The parameters are for atoms at rest. Velocities are for the γ ray of 37.13 keV. The coupling is eQVzz, for the ground level's tabulated quadrupole moment Q of −543 mb (Stone, IAEA, INDC(NDS)-0833, 2021). A site's number counts its element's sites in the structure's order.", "The isomer shift is against InSb, from the density at the nucleus by a straight line that is fitted to the measured shifts of 16 sites. In our tests that line put InSb itself at +0.47 mm/s, and not at zero. How well it ranks similar crystals hasn't been tested.", "Spin–orbit coupling is left out, which can move the gradients at and beside In and Sb. In our tests it moved some heavy elements' by next to nothing, and Bi's in Bi₂Se₃ by over half."], "caution": "The crystal's structure or ground state is in some doubt; see the notes after the results.", "values": {"sites": {"Sb1": {"isomer_shift_mm_per_s": -6.19, "quadrupole_coupling_mm_per_s": 8.89, "Vzz_1e21_V_per_m2": -20.3, "asymmetry": 0.1, "Vzz_axis": "towards a neighbouring Se"}, "Sb2": {"isomer_shift_mm_per_s": -5.87, "quadrupole_coupling_mm_per_s": 7.62, "Vzz_1e21_V_per_m2": -17.4, "asymmetry": 0.15, "Vzz_axis": "at 33° to its shortest bond (to Se)"}, "Sb3": {"isomer_shift_mm_per_s": -4.87, "quadrupole_coupling_mm_per_s": 7.18, "Vzz_1e21_V_per_m2": -16.4, "asymmetry": 0.05, "Vzz_axis": "at 50° to its shortest bond (to Se)"}}, "mean_isomer_shift_mm_per_s": -5.64}, "structure": {"cell": {"a": 9.44, "b": 3.988, "c": 14.643, "beta": 89.5}, "sites": [["In", "2e", 0.1462, 0.25, 0.4466], ["Sb", "2e", 0.3278, 0.25, 0.9621], ["Sb", "2e", 0.5105, 0.25, 0.6373], ["Sb", "2e", 0.9738, 0.25, 0.2013], ["Se", "2e", 0.0237, 0.25, 0.6136], ["Se", "2e", -0.038, 0.25, -0.0893], ["Se", "2e", 0.3213, 0.25, 0.2976], ["Se", "2e", 0.5911, 0.25, 0.9097], ["Se", "2e", 0.6615, 0.25, 0.4854], ["Se", "2e", 0.6984, 0.25, 0.1831]], "relaxed_in": "r²SCAN+rVV10", "starting_structure": "a calculated one from the Alexandria database"}, "ground_state": {"method": "r²SCAN+rVV10", "program": "dft", "energy_above_hull_meV_per_atom": 12, "magnetic_order": "none"}, "notes_on_the_results": {"notes": ["By Löwdin's projections, Sb1's valence shell holds 1.90 s and 2.50 p electrons, of which the p orbital along the axis of Vzz holds 0.92 electrons, and the two across it 0.79 each on average; Sb2's valence shell holds 1.88 s and 2.47 p electrons, of which the p orbital along the axis of Vzz holds 0.92 electrons, and the two across it 0.78 each on average; Sb3's valence shell holds 1.84 s and 2.58 p electrons, of which the p orbital along the axis of Vzz holds 0.98 electrons, and the two across it 0.80 each on average. These counts move charge from anions to cations, so they compare only between sites with like neighbours, and to about 0.03 electron. In our tests an imbalance of under 0.2 electron followed the gradient poorly. In a few test crystals an s electron was worth about −19 mm/s of shift, and a p electron +1.", "The remaining notes are on the crystal's structure and ground state.", "The crystal's relaxation moved far from the starting structure.", "The ground state's band edges weren't searched for again with spin–orbit coupling, so its gap with that may be too wide.", "In r²SCAN+rVV10, a gap as narrow as this crystal's is often half the real one, or less."]}, "run_times": {"this_property": ["r²SCAN+rVV10 single point with electric field gradients (20 atoms, 72 k-points): 20 s on 16 vCPUs (AMD EPYC).", "r²SCAN+rVV10 single point (20 atoms, 72 k-points): 33 s on 16 vCPUs (AMD EPYC).", "Together these used 14 vCPU-minutes."]}}